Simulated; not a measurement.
{"formula": "CuGaCrO4", "space_group": "P4_122", "property": "refractive index and optical absorption", "method": {"name": "r²SCAN+U by independent particles, moved to HSE06's gap, without excitons, local fields, phonons or spin–orbit coupling", "program": "dft", "known_error": "We have no test on magnets, and in our tests on 54 other crystals with direct gaps over 1.2 eV, it missed the refractive index measured below the gap by 3% on average."}, "notes": ["The onsets share the error of HSE06's gap. In our tests on 44 magnetic insulators of 3d metals, HSE06 missed the measured gap, mostly an edge of absorption, by 0.7 eV on average, and was usually too wide.", "The remaining notes are on the crystal's structure and ground state.", "r²SCAN binds monovalent Cu in oxides too weakly against divalent Cu and the metal, by about 0.1 eV for each Cu atom in our test against measurement. So it makes Cu₂O unstable against CuO and Cu, though the real one is stable.", "r²SCAN+U can choose the wrong magnetic order, or give one to a crystal that really has none."], "caution": "Some of these results are doubtful; see the notes after them.", "structure": {"cell": {"a": 5.783, "c": 8.55}, "sites": [["Cu", "4a", 0, 0.244, 0], ["Ga", "4c", 0.2509, 0.2509, 0.375], ["Cr", "4b", 0.5, 0.2463, 0], ["O", "8d", 0.0164, 0.2557, 0.7407], ["O", "8d", 0.2549, 0.4894, 0.9883]], "relaxed_in": "r²SCAN+U (U = 1 eV on Cr)", "starting_structure": "a calculated one from the Open Quantum Materials Database"}, "values": {"refractive_index_at_long_wavelengths": 2.04, "electronic_permittivity": 4.15, "refractive_index_at_589_nm": 2.09, "refractive_index_at_589_nm_by_polarisation": {"across c": 2.14, "along c": 1.99}, "birefringence_at_long_wavelengths": 0.13, "birefringence_at_589_nm": 0.157, "abbe_number": 26, "onset_of_direct_absorption_at_1_per_μm_eV": 3.37, "onset_above_band_gap_eV": 0.09, "onset_of_direct_absorption_at_10_per_μm_eV": 4.22, "direct_absorption_at_589_nm_per_μm": 0, "efficiency_of_an_ideal_solar_cell_0.5_μm_thick_by_direct_absorption_percent": 1.0}, "ground_state": {"method": "r²SCAN+U", "program": "dft", "energy_above_hull_meV_per_atom": 40, "magnetic_order": "antiferromagnetic"}, "notes_on_the_results": {"notes": ["Every transition is moved up by 2.51 eV, which makes the least direct gap 3.33 eV, as in HSE06. The band gap in HSE06 is 3.28 eV, and without phonons nothing is absorbed between the two.", "The transition across r²SCAN+U's least direct gap is forbidden or nearly so: its Kane energy 2|p|²/m is under 0.01 eV. No transition at that point up to 3.0 eV higher has a mean Kane energy of 1 eV.", "The polarisations' onsets lie close together: their spread, from where one reaches 1 per μm to where all do, is 0.02 eV.", "Up to 10 eV, the mean ε₂, smoothed by 0.1 eV, has 5 peaks, of which the lowest in energy and the most prominent are 0.31 at 3.5 eV, 3.3 at 4.5 eV, 3.2 at 6.8 eV and 4.0 at 7.6 eV.", "The shift exceeds the gap that it corrects, so the strength of the absorption near the edge is uncertain. Where that absorption is strong, the index is uncertain too, even at long wavelengths. In a magnet one shift for all transitions is crude, and those within an ion's own shell, which colour many such crystals, are missing. Its magnetic order, with its orbitals, has less symmetry than the given structure, and so adds to any difference between polarisations. Domains, or warmth, would average that part out.", "The order of its spins splits polarisations that the given structure makes alike, so the spread of the onsets is unsure, and the birefringence may owe something to that order.", "The remaining notes are on the crystal's structure and ground state.", "The crystal has moments on Cu, which has no U, and in our tests on such compounds the gap in r²SCAN+U was typically a third of HSE06's."]}, "run_times": {"this_property": ["HSE06 single point with band energies (56 atoms, 8 k-points, bands at 6 k-points, spin-polarised): 2.5 min on 32 vCPUs (AMD EPYC).", "r²SCAN+U single point with independent-particle optics (56 atoms, 96 k-points, 48-point k-mesh for the optics, 457 bands, k·p interpolation between the k-points, spin-polarised): 4.9 min on 16 vCPUs (AMD EPYC).", "r²SCAN+U single point with independent-particle optics (56 atoms, 96 k-points, 1 k-point for the optics, 108 empty bands, spin-polarised): 3.9 min on 16 vCPUs (AMD EPYC).", "Together these used 3.6 vCPU-hours."]}}